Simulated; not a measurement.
{"material": "Co(0001) on MoSi₂(001) (molybdenum disilicide structure)", "family": "metal films on ceramics with which they would react", "design": {"metal": "Co(0001)", "substrate": "MoSi2(001)"}, "interface": "Co(0001) on MoSi₂(001) (molybdenum disilicide structure)", "metal_structure": "hcp", "model": "A clean film on a clean face, at 0 K. It is strained to a common cell with at least six of its atoms to a layer, and never to a smaller one or a multiple of that, even where the two lattices match, so it usually meets the face at many different sites. The work of adhesion is the work to part them, or twice the metal's surface energy if that is less. The contact angle follows from it by the Young–Dupré equation.", "method": "r²SCAN+rVV10 with PAW at 450 eV, in the DFT code. The learned potential PET-MAD searched for the face's reconstruction and the film's placing, and DFT relaxed the lowest that it found, with the ceramic's lower half held and the film's outer layers rigid. There is no dipole correction. Each material's crystal and surface energy, and an insulator's band edges, were calculated once beforehand, and aren't among this design's timed runs.", "check_against_measurements": {"summary": "This method failed its check. On 45 pairs that would react, changes in the work of adhesion were 1.3 J/m² from those of liquid drops, mostly read at second hand, where 0.45 was allowed and predicting none gives 0.94. Under half of the large changes had the right sign. The drops' works were divided by 0.78, for temperature. A real drop lies on the products of its reaction, while this film lies on the unreacted crystal. The angle was not scored, and the height and any barrier are unchecked.", "properties": {}}, "warnings": ["The pair was screened for reactions by a potential with no spin, which can miss this metal's."], "work_of_adhesion_J_per_m2": 4.01, "work_to_part_J_per_m2": 4.01, "work_to_part_before_sides_relax_J_per_m2": 4.28, "work_to_part_by_PET_MAD_J_per_m2": 4.49, "given_back_as_sides_relax_J_per_m2": {"film": 0.21, "ceramic": 0.06}, "contact_angle_degrees": 55, "metal_surface_energy_J_per_m2": 2.55, "ceramic_surface_energy_mean_of_both_faces_J_per_m2": 2.74, "first_layer_above_highest_ceramic_atom_angstrom": 1.83, "first_layer_to_nearest_ceramic_atom": {"Co–Si": {"least_angstrom": 2.18, "mean_angstrom": 2.31, "film_atoms": 12, "film_atoms_near_the_least": 11, "near_means_within_angstrom": 0.35}, "Co–Mo": {"least_angstrom": 3.05, "mean_angstrom": 3.31, "film_atoms": 12, "film_atoms_near_the_least": 8, "near_means_within_angstrom": 0.35}}, "in_the_top_angstrom_of_a_cell_of_the_bare_face": "1 Si", "area_angstrom2": 61.3, "film_principal_strains": [0.0199, -0.0476], "angle_as_laid_between_film_shortest_in_plane_bond_and_face_shortest_repeat_degrees": 0.0, "k_mesh": [4, 3, 1], "crystals": ["MoSi₂ is indexed in I4/mmm, with a = 3.197 Å, c = 7.811 Å, as DFT relaxed it. It started from the Crystallography Open Database's entry 1010282, which PET-MAD relaxed first."], "structure_relaxed_by_PET_MAD": {"cell_angstrom": [[3.197, 6.393, 0.0], [-6.393, 6.393, 0.0], [0.0, 0.0, 28.938]], "elements": ["Si", "Si", "Si", "Si", "Si", "Si", "Mo", "Mo", "Mo", "Mo", "Mo", "Mo", "Si", "Si", "Si", "Si", "Si", "Si", "Si", "Si", "Si", "Si", "Si", "Si", "Mo", "Mo", "Mo", "Mo", "Mo", "Mo", "Si", "Si", "Si", "Si", "Si", "Si", "Si", "Si", "Si", "Si", "Si", "Si", "Mo", "Mo", "Mo", "Mo", "Mo", "Mo", "Si", "Si", "Si", "Si", "Si", "Si", "Co", "Co", "Co", "Co", "Co", "Co", "Co", "Co", "Co", "Co", "Co", "Co", "Co", "Co", "Co", "Co", "Co", "Co", "Co", "Co", "Co", "Co", "Co", "Co", "Co", "Co", "Co", "Co", "Co", "Co", "Co", "Co", "Co", "Co", "Co", "Co", "Co", "Co", "Co", "Co", "Co", "Co", "Co", "Co", "Co", "Co", "Co", "Co"], "positions_angstrom": [[-1.598, 4.795, 5.5], [-1.598, 7.992, 5.5], [-4.795, 4.795, 5.5], [-4.795, 7.992, 5.5], [1.598, 4.795, 5.5], [-1.598, 1.599, 5.5], [-3.197, 3.197, 6.724], [-3.197, 6.394, 6.724], [-3.197, 9.59, 6.724], [0.0, 0.0, 6.724], [0.0, 3.197, 6.724], [0.0, 6.394, 6.724], [-1.598, 4.795, 8.0], [-1.598, 7.992, 8.0], [-4.795, 4.795, 8.0], [-4.795, 7.992, 8.0], [1.599, 4.795, 8.0], [-1.598, 1.599, 8.0], [-3.196, 3.197, 9.302], [-3.196, 6.394, 9.302], [-3.196, 9.59, 9.302], [-6.393, 6.394, 9.302], [0.0, 3.197, 9.302], [0.0, 6.394, 9.302], [-1.598, 4.795, 10.603], [-1.598, 7.992, 10.603], [-4.795, 4.795, 10.603], [-4.795, 7.992, 10.603], [1.598, 4.795, 10.603], [-1.598, 1.598, 10.603], [-3.198, 3.201, 11.89], [-3.192, 6.386, 11.903], [-3.198, 9.591, 11.89], [-6.398, 6.404, 11.902], [0.002, 3.195, 11.888], [-0.001, 6.394, 11.91], [-1.585, 4.797, 13.229], [-1.604, 7.971, 13.213], [-4.813, 4.818, 13.2], [-4.774, 7.969, 13.205], [1.603, 4.817, 13.211], [-1.617, 1.597, 13.224], [-3.244, 3.205, 14.427], [-3.191, 6.362, 14.505], [-3.195, 9.59, 14.445], [-6.403, 6.431, 14.497], [0.042, 3.187, 14.416], [-0.002, 6.395, 14.534], [-1.553, 4.537, 15.758], [-1.651, 7.994, 15.737], [-4.887, 4.814, 15.712], [-4.7, 8.001, 15.736], [1.648, 4.788, 15.728], [-1.634, 1.821, 15.752], [-2.547, 18.142, 17.597], [-1.172, 15.998, 17.376], [0.142, 13.87, 17.459], [-4.902, 18.254, 17.683], [-3.553, 15.964, 17.366], [-2.287, 13.84, 17.671], [-0.848, 11.771, 17.633], [-5.928, 16.041, 17.394], [-4.613, 13.815, 17.729], [-3.276, 11.737, 17.425], [1.27, 16.023, 17.352], [-3.74, 20.256, 17.558], [-3.681, 18.898, 19.551], [-2.35, 16.686, 19.433], [-1.036, 14.597, 19.483], [0.294, 12.517, 19.555], [-4.743, 16.729, 19.445], [-3.448, 14.618, 19.536], [-2.092, 12.418, 19.523], [-0.759, 10.32, 19.444], [-5.843, 14.65, 19.509], [-1.271, 18.765, 19.525], [0.046, 16.695, 19.397], [1.359, 14.611, 19.453], [-2.48, 18.134, 21.435], [-1.148, 16.003, 21.435], [0.184, 13.872, 21.435], [-4.878, 18.134, 21.435], [-3.546, 16.003, 21.435], [-2.214, 13.872, 21.435], [-0.882, 11.74, 21.435], [-5.943, 16.003, 21.435], [-4.611, 13.872, 21.435], [-3.279, 11.74, 21.435], [1.249, 16.003, 21.435], [-3.812, 20.265, 21.435], [-3.723, 18.844, 23.438], [-2.391, 16.713, 23.438], [-1.059, 14.582, 23.438], [0.273, 12.451, 23.438], [-4.789, 16.713, 23.438], [-3.457, 14.582, 23.438], [-2.125, 12.451, 23.438], [-0.793, 10.32, 23.438], [-5.854, 14.582, 23.438], [-1.326, 18.844, 23.438], [0.006, 16.713, 23.438], [1.338, 14.582, 23.438]]}, "structure_relaxed_by_DFT": {"cell_angstrom": [[3.197, 6.393, 0.0], [-6.393, 6.393, 0.0], [0.0, 0.0, 28.938]], "elements": ["Si", "Si", "Si", "Si", "Si", "Si", "Mo", "Mo", "Mo", "Mo", "Mo", "Mo", "Si", "Si", "Si", "Si", "Si", "Si", "Si", "Si", "Si", "Si", "Si", "Si", "Mo", "Mo", "Mo", "Mo", "Mo", "Mo", "Si", "Si", "Si", "Si", "Si", "Si", "Si", "Si", "Si", "Si", "Si", "Si", "Mo", "Mo", "Mo", "Mo", "Mo", "Mo", "Si", "Si", "Si", "Si", "Si", "Si", "Co", "Co", "Co", "Co", "Co", "Co", "Co", "Co", "Co", "Co", "Co", "Co", "Co", "Co", "Co", "Co", "Co", "Co", "Co", "Co", "Co", "Co", "Co", "Co", "Co", "Co", "Co", "Co", "Co", "Co", "Co", "Co", "Co", "Co", "Co", "Co", "Co", "Co", "Co", "Co", "Co", "Co", "Co", "Co", "Co", "Co", "Co", "Co"], "positions_angstrom": [[-1.598, 4.795, 5.5], [-1.598, 7.992, 5.5], [-4.795, 4.795, 5.5], [-4.795, 7.992, 5.5], [1.598, 4.795, 5.5], [-1.598, 1.599, 5.5], [-3.197, 3.197, 6.724], [-3.197, 6.394, 6.724], [-3.197, 9.59, 6.724], [0.0, 0.0, 6.724], [0.0, 3.197, 6.724], [0.0, 6.394, 6.724], [-1.598, 4.795, 8.0], [-1.598, 7.992, 8.0], [-4.795, 4.795, 8.0], [-4.795, 7.992, 8.0], [1.599, 4.795, 8.0], [-1.598, 1.599, 8.0], [-3.196, 3.197, 9.302], [-3.196, 6.394, 9.302], [-3.196, 9.59, 9.302], [-6.393, 6.394, 9.302], [0.0, 3.197, 9.302], [0.0, 6.394, 9.302], [-1.598, 4.795, 10.603], [-1.598, 7.992, 10.603], [-4.795, 4.795, 10.603], [-4.795, 7.992, 10.603], [1.598, 4.795, 10.603], [-1.598, 1.598, 10.603], [-3.196, 3.199, 11.893], [-3.193, 6.384, 11.901], [-3.198, 9.592, 11.897], [-6.399, 6.405, 11.905], [-0.001, 3.194, 11.893], [0.0, 6.392, 11.908], [-1.586, 4.798, 13.219], [-1.609, 7.977, 13.207], [-4.819, 4.82, 13.211], [-4.774, 7.972, 13.209], [1.607, 4.812, 13.217], [-1.614, 1.592, 13.225], [-3.236, 3.2, 14.454], [-3.187, 6.359, 14.52], [-3.195, 9.598, 14.5], [-6.401, 6.437, 14.534], [0.029, 3.192, 14.452], [-0.007, 6.385, 14.547], [-1.571, 4.604, 15.748], [-1.62, 7.97, 15.701], [-4.837, 4.838, 15.727], [-4.73, 7.973, 15.716], [1.607, 4.804, 15.729], [-1.65, 1.789, 15.757], [-2.543, 18.13, 17.694], [-1.184, 15.956, 17.413], [0.164, 13.88, 17.5], [-4.898, 18.245, 17.762], [-3.571, 15.973, 17.475], [-2.281, 13.793, 17.734], [-0.852, 11.793, 17.738], [-5.926, 16.025, 17.508], [-4.581, 13.786, 17.775], [-3.281, 11.706, 17.464], [1.28, 15.996, 17.378], [-3.71, 20.244, 17.588], [-3.582, 18.935, 19.667], [-2.249, 16.737, 19.561], [-0.952, 14.644, 19.552], [0.379, 12.552, 19.686], [-4.647, 16.779, 19.572], [-3.359, 14.676, 19.632], [-2.022, 12.482, 19.649], [-0.657, 10.366, 19.583], [-5.749, 14.683, 19.608], [-1.178, 18.848, 19.64], [0.148, 16.736, 19.477], [1.451, 14.649, 19.497], [-2.473, 18.131, 21.659], [-1.141, 16.0, 21.659], [0.191, 13.869, 21.659], [-4.87, 18.131, 21.659], [-3.538, 16.0, 21.659], [-2.206, 13.869, 21.659], [-0.874, 11.738, 21.659], [-5.936, 16.0, 21.659], [-4.604, 13.869, 21.659], [-3.272, 11.738, 21.659], [1.257, 16.0, 21.659], [-3.805, 20.262, 21.659], [-3.716, 18.842, 23.662], [-2.384, 16.71, 23.662], [-1.052, 14.579, 23.662], [0.28, 12.448, 23.662], [-4.782, 16.71, 23.662], [-3.45, 14.579, 23.662], [-2.118, 12.448, 23.662], [-0.786, 10.317, 23.662], [-5.847, 14.579, 23.662], [-1.318, 18.842, 23.662], [0.013, 16.71, 23.662], [1.345, 14.579, 23.662]]}, "notes_on_the_results": {"warnings": ["By PET-MAD's energies of known phases, these two would react, by 0.35 eV an atom. This is their contact before any new phase has grown."]}, "run_times": ["search of a film's placings with PET-MAD (102 atoms): 78 s on 16 vCPUs (AMD EPYC).", "r²SCAN+rVV10 relaxation of a slab (102 atoms): 628 s on 60 vCPUs (AMD EPYC).", "r²SCAN+rVV10 relaxation of a slab, 4 runs (48 to 54 atoms): 42 to 932 s each on 16 vCPUs (AMD EPYC, Intel Xeon)."]}